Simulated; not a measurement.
{"step": "C2* → 2 C*", "face": "Ir(211)", "about": "Part of a network of reactions for the thermal atomic layer deposition of Ir on itself. The slab was cut from the crystal at rev-vdW-DF2's lattice (a = 3.859 Å), and is 8.5 Å thick, with its lowest 50% of atoms held. It has (111) terraces three atoms wide, between (100) steps. In rev-vdW-DF2's tests of this slab with Cl, CO and an adatom, a finer k-mesh than the energies' moved an energy of adsorption by up to 0.008 eV (0.4%), a wider cell (where the site was the same) by 0.009 eV (0.5%), and more held layers by 0.02 eV (1.2%), where the percentages are of those energies' mean size.", "method": "Plane-wave PAW DFT in our DFT code. rev-vdW-DF2 made the structures and vibrations, from starts that learned potentials proposed, and r²SCAN+rVV10, optB88-vdW and RPBE are single points on those structures. optB88-vdW is close kin to rev-vdW-DF2, so their agreement shows little, and RPBE has no dispersion, so it binds large fragments too weakly. A star marks what is adsorbed. Each fragment is alone in its cell on a clean face, where a film that grows is crowded and rough. Energies are electronic, with no zero-point energy unless they say so. The slab is Ir72, with its lowest 36 atoms held, in a cell of 1.09 nm² by 22.5 Å, with a dipole correction. Its k-mesh is 2×2 shifted for structures and 3×3 shifted for energies, which are extrapolated from a Gaussian smearing of 0.2 eV. Each energy had a search for lower electronic states. rev-vdW-DF2's also tested for a magnet, and the other methods have spin only where it found one. Wavenumbers are with the slab held still, so by the reduced mass the stretch of a bond to one of its atoms is too low, by up to about half where that atom is much the lighter. Reactants and products are each at their lowest found, and apart, from runs that aren't among those timed here. Atoms count as bonded within 1.22 times the sum of their covalent radii plus 0.1 Å, and hollows of different stacking aren't told apart.", "search": "The learned potential PET-MAD began 18 scans and 40 guesses with the bonds half made, and refined the lowest, which it also tried at 24 other places. Another learned potential climbed from 32 copies of the lowest tops. DFT tried 2 of the lowest paths, and a lower one may exist. Moves between sites and conformers are taken to be faster than the step. One calculator jumped between all these structures, which is the likely cause of any warning on its trajectory's energy.", "known_errors": ["Against 15 barriers of small molecules on Ru, Rh, Ir and NiAl, derived from measurements (three are those of functionals that match molecular beams, one of them RPBE), the mean absolute error was 0.41 eV (46% of the mean size) in rev-vdW-DF2, 0.50 (55%) in r²SCAN+rVV10, 0.35 (39%) in optB88-vdW and 0.16 (18%) in RPBE. On average rev-vdW-DF2 put the 7 from the gas 0.56 eV (77%) too low, the 5 splittings on the surface 0.29 eV (31%) too low and the 3 recombinations 0.28 eV (22%) too high. In rev-vdW-DF2, 29 differences between them of over 0.2 eV (0.87 on average) were 58% off, and 86% had the right sign. So rev-vdW-DF2 missed our pass mark (0.2 eV and 25%, with differences under 50% off and 85% right in sign). RPBE met it. Trends between faces are barely tested. No measured case had a halogen, a precursor or a large ligand, or was on Mo or a silicide.", "No measured case had B, Si, P, a bare cluster or a C–C scission, and the error in an energy of formation grows with each atom.", "A random 162 steps were searched again on PET-MAD alone, about three times as hard and from another seed. In rev-vdW-DF2 its top was over 0.1 eV lower (about 14% of a typical barrier) in 24, and that much higher in 11. Only 10 of the lower ones were converged saddles that lead to the products, and those were at most 0.5 eV lower.", "As a test of the program alone, VASP made r²SCAN+rVV10 single points on the same structures for 1099 steps of smaller fragments without spin. Its barriers differed from our DFT code's by a mean 0.004 eV (0.6% of their mean size), and by at most 0.03."], "outcome": "The top is a saddle that was converged on DFT's forces, with a negative curvature along its mode. DFT relaxations from its two sides gave the structures before and after it. Those could stop at 0.05 eV/Å, so either may be a shelf and no true minimum.", "top_above_the_reactants_eV": {"rev-vdW-DF2": 1.48, "r²SCAN+rVV10": 1.49, "optB88-vdW": 1.42, "RPBE": 1.43, "range": "0.07 eV, 5% of their mean size (0.07 eV without RPBE)"}, "reaction_energy_eV": {"rev-vdW-DF2": 0.08, "r²SCAN+rVV10": -0.02, "optB88-vdW": 0.02, "RPBE": 0.0, "range": "0.10 eV, of values near zero (0.10 eV without RPBE)", "signs": "too near zero to tell"}, "rates": {"about": "By transition-state theory, at kT/h over the highest in free energy of the top and the two sides, with no tunnelling, diffusion or count of equivalent paths. Where two fragments meet, a constant is per site, and is to be multiplied by both coverages. The adsorbate's atoms vibrate harmonically on a rigid slab, with imaginary modes and those under 50 cm⁻¹ raised to that, which understates the entropy of what is loosely bound.", "°C": [200, 300, 400], "forward": {"rev-vdW-DF2_zero_point_change_to_the_top_eV": -0.04, "rev-vdW-DF2_prefactor_over_the_top_at_300_°C_per_s": "6.9e+12", "log10_rate_constant_per_s": {"rev-vdW-DF2": [-2.5, 0.2, 2.1], "r²SCAN+rVV10": [-2.6, 0.1, 2.1], "optB88-vdW": [-1.9, 0.7, 2.6], "RPBE": [-2.0, 0.6, 2.5], "range": [0.7, 0.6, 0.5], "range_without_RPBE": [0.7, 0.6, 0.5]}}, "backward": {"rev-vdW-DF2_zero_point_change_to_the_top_eV": -0.04, "rev-vdW-DF2_prefactor_over_the_top_at_300_°C_per_s": "1.0e+13", "log10_rate_constant_per_s": {"rev-vdW-DF2": [-1.5, 1.1, 2.9], "r²SCAN+rVV10": [-2.7, 0.1, 2.1], "optB88-vdW": [-1.5, 1.1, 2.9], "RPBE": [-1.9, 0.8, 2.6], "range": [1.2, 1.0, 0.8], "range_without_RPBE": [1.2, 1.0, 0.8]}}}, "in_rev-vdW-DF2": {"apart": {"C2*": "C to 2 Ir; C to 3 Ir", "C*": "C to 3 Ir"}, "along_the_path": {"before": {"eV_against_the_top_on_the_structures_mesh": -1.46, "parting_C1–C2_Å": 1.41, "bonded": "C to 2 Ir; C to 3 Ir"}, "top": {"eV_against_the_top_on_the_structures_mesh": 0.0, "parting_C1–C2_Å": 2.25, "bonded": "C to 2 Ir; C to 3 Ir"}, "after": {"eV_against_the_top_on_the_structures_mesh": -0.21, "parting_C1–C2_Å": 3.05, "bonded": "C to 2 Ir; C to 3 Ir"}}, "at_the_top": {"bonds_to_the_slab_Å": {"C1–Ir(s)": [1.87, 1.87], "C2–Ir(s)": [1.94, 1.99, 1.99]}, "bader_charge_e": -0.77, "bader_charges_e": {"C1": -0.36, "C2": -0.41}, "work_function_eV": {"clean": 5.53, "with_it": 5.67}, "d_band_centre_of_the_bonded_atoms_when_clean_eV": -2.1, "largest_move_of_a_slab_atom_Å": 0.17, "wavenumbers_cm-1": "312i 462 475 498 607 618", "structure_Å": "C1 0.00 0.00 1.04; C2 1.27 1.55 0.01; Ir(s) -1.59 0.38 0.13; Ir(s) 0.69 -1.48 0.13; Ir(s) -0.10 2.12 -1.31; Ir(s) 2.10 0.32 -1.31; Ir(s) 2.43 2.98 -0.58"}}, "run_times": ["a search for a fragment's poses with the learned potential PET-MAD (74 atoms): 117 s on 16 vCPUs (AMD EPYC).", "a search for a step's saddles with the learned potential PET-MAD (74 atoms): 308 s on 16 vCPUs (Intel Xeon).", "rev-vdW-DF2 search for a saddle and its ends in our DFT code, with the learned potential PET-MAD choosing the steps (74 atoms): 1,657 s on 16 vCPUs (Intel Xeon).", "rev-vdW-DF2 relaxation of a slab in our DFT code (72 atoms): 37 s on 16 vCPUs (AMD EPYC).", "rev-vdW-DF2 single point on a slab in our DFT code, with a search for lower electronic states, 3 runs (72 to 74 atoms): 26 to 583 s each on 16 vCPUs (AMD EPYC).", "r²SCAN+rVV10 single point on a slab in our DFT code, with a search for lower electronic states, 2 runs (72 to 74 atoms): 165 to 363 s each on 16 vCPUs (AMD EPYC, Intel Xeon).", "optB88-vdW single point on a slab in our DFT code, with a search for lower electronic states, 2 runs (72 to 74 atoms): 40 to 50 s each on 16 vCPUs (AMD EPYC).", "RPBE single point on a slab in our DFT code, with a search for lower electronic states, 2 runs (72 to 74 atoms): 44 to 47 s each on 16 vCPUs (AMD EPYC).", "searches for saddles and their ends with a learned potential, and not DFT (74 atoms): 18 s on one shared H100.", "rev-vdW-DF2 force constants of an adsorbate by finite differences in our DFT code (74 atoms): 250 s on 16 vCPUs (Intel Xeon)."]}